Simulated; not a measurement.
{"formula": "Ba4SeS3", "space_group": "Cmmm", "property": "point defect", "of": {"defect": "K on Ba's site", "site": ["Ba", "4g", 0.2446, 0, 0]}, "method": {"name": "r²SCAN+rVV10 supercell at one k-point, searched from several starting structures in PBEsol, corrected for its size, and set against HSE06's band edges", "program": "VASP 6.6.1, with our DFT code for the band edges and the permittivity, and pydefect 0.10.1 for the correction", "known_error": "Twenty-four acceptors' levels were 0.26 eV from measured ones on average, and mostly too deep, and localised holes were up to 0.8 eV too deep; formation energies were 0.5 eV off for Schottky and Frenkel pairs, nearly all in halides, and a like calculation of neutral oxygen vacancies was 0.8 eV off."}, "notes": ["The remaining notes are on the crystal's structure and ground state.", "The gap in r²SCAN+rVV10 is typically 20 to 30% too narrow, by our tests."], "caution": "Some of these results are doubtful; see the notes after them.", "values": {"host_band_gap_eV": 2.99, "stable_charges": [0, -1], "further_charges_may_be_stable": true, "transition_levels": [{"charges": "0/-1", "above_valence_band_eV": 0.55, "below_conduction_band_eV": 2.44, "kind": "hole localised at the defect"}], "formation_energy_with_fermi_level_at_valence_band_top_eV": {"+1": 1.53, "0": 0.91, "-1": 1.45}, "formation_energy_with_fermi_level_in_mid_gap_eV": -0.04, "growth_for_these_energies": {"favours_the_defect": "most", "chemical_potentials_from_elements_at_0_K_eV": {"K": -1.7, "Ba": -4.27}, "in_equilibrium_with": ["the phases into which the crystal would decompose, in its place", "solid BaSe from the Materials Project", "solid K₂Se₂ from the Materials Project"]}, "unpaired_electrons": {"0": 1, "-1": 0}, "capture_of_a_carrier": {"charge_before": 0, "captures": "electron", "zero_phonon_line_eV": 2.44, "relaxation_energy_eV": 0.49, "mean_phonon_energy_meV": 20, "huang_rhys_factor": 25.0, "classical_barrier_to_nonradiative_capture_eV": 1.96, "emission_peak_if_radiative_eV": 1.96, "emission_width_at_300_K_eV": 0.38}}, "structure": {"cell": {"a": 9.118, "b": 12.894, "c": 4.558}, "sites": [["Ba", "4g", 0.2446, 0, 0], ["Ba", "4j", 0, 0.2473, 0.5], ["Se", "2c", 0.5, 0, 0.5], ["S", "2d", 0, 0, 0.5], ["S", "4e", 0.25, 0.25, 0]], "relaxed_in": "r²SCAN+rVV10", "starting_structure": "a calculated one from the Alexandria database"}, "ground_state": {"method": "r²SCAN+rVV10", "program": "our DFT code", "energy_above_hull_meV_per_atom": 5, "magnetic_order": "none"}, "notes_on_the_results": {"notes": ["Charges from +3 to −1 were calculated, in a supercell of 48 atoms whose images lie 12.1 Å apart. There, at one mean-value k-point, away from Γ, VASP relaxed 16 defect structures with PBEsol, and then, with r²SCAN+rVV10, the best at each charge that the defect held. A relaxation stops, often at its first step in the second functional, once it is predicted to gain under 4 meV more in the first or 8 meV in the second, and that gain is counted. One that runs out of steps may have up to 50 meV left. The size correction (after Kumagai and Oba) uses a static permittivity of 12.7. Of two sites it is on the one that is lowest at a charge of −1, by 0.01 eV in PBEsol. Its other charges were started only there, and on another site its levels may differ.", "Aligned by the mean electrostatic potential, HSE06's valence-band top lies 0.37 eV below r²SCAN+rVV10's, and its conduction-band bottom 0.29 eV above r²SCAN+rVV10's, whose gap is 2.33 eV with the supercell's settings. Unless it is said below, a deep level stays put while those edges move, so its depth changes by that edge's shift.", "At the level (0/−1) the hole is localised on a single Se (one with 5 Ba and 1 K neighbours). Its energy is taken from the orbital that it empties, in the distorted cell with that orbital filled, since r²SCAN would spread it out, and moves with the valence-band top from r²SCAN to HSE06. It isn't known whether the defect can turn positive, since no starting structure put a second hole into the first one's distortion.", "At a charge of −1, it has 4 S at 3.25 to 3.30 Å and 2 Se at 3.31 Å, where Ba had 4 S at 3.19 to 3.22 Å and 2 Se at 3.26 Å. At a charge of 0 the defect has the localised hole. 66% of its orbital is on one Se, with 7% on one S, 6.3 Å away. The Se's 5 bonds to Ba, of 3.23 Å, lengthen by between 0.07 and 0.12 Å, and its bond to K, of 3.30 Å, lengthens by 0.12 Å.", "At a charge of +1 it or the atoms near it can rearrange, but the best such structure that was found misses being stable by 0.62 eV where it comes nearest: it has 4 S at 2.97 to 3.35 Å and 2 Se at 3.06 to 3.08 Å, where Ba had 4 S at 3.19 to 3.22 Å and 2 Se at 3.26 Å, and lies 0.6 Å off the site, and 2 S atoms have moved 1.2 Å towards the defect's site, and two S have formed a bond of 2.14 Å.", "These energies put the crystal 5 meV per atom above its competing phases of other formulas, which is within the functional's error, so it is taken as level with them, which narrows the chemical potentials' range or fixes them.", "At a charge of 0 the defect can capture an electron from the conduction-band bottom, which frees 2.44 eV. The atoms then move, by 3.1 amu^½ Å in mass-weighted distance, and give 0.49 eV to phonons, so the emission peaks at 1.96 eV. Of that relaxation, 0.22 eV is the correction for the cell's size, mostly for the ions' polarisation beyond it. The motion and its forces are only those within the cell. By the forces that set off that motion, the phonons' mean energy is 20 meV, and so the Huang–Rhys factor is 25. That makes the band 0.23 eV wide at half its height in the cold, and 0.38 eV at 300 K. The two states' parabolas cross 2.0 eV up, which is the classical barrier to capture without light. Any error in HSE06's gap passes into these energies. Stiff modes rule the phonons' mean energy, so the Huang–Rhys factor is a lower bound. In our tests in GaN, this method's emission peaks were 0.15 to 0.9 eV too low.", "With the Fermi level less than 1.54 eV below the conduction-band bottom its energy is below zero, so it would form until it had pushed the Fermi level back.", "Only the nearest neighbours are listed, so longer bonds may be left out. HSE06 often makes so wide a gap too narrow, by a few tenths of an eV or, in the widest, by over 2 eV, so levels may lie further from one edge or both than is given, and one just inside the true gap may be missed. The edges' error also passes into the formation energies of charged states, and of those with a shallow or localised carrier."]}, "run_times": {"this_property": ["Our DFT code, r²SCAN single point, 2 runs (8 atoms): 7 s (32 k-points) and 11 s (128 k-points) on 4 vCPUs (AMD EPYC).", "Our DFT code, r²SCAN single point with band energies, 2 runs (8 atoms, 32 k-points): 9 s (bands at 15 k-points) and 15 s (bands at 63 k-points) on 4 vCPUs (AMD EPYC).", "Our DFT code, HSE06 single point with band energies (8 atoms, 45 k-points, bands at 3 k-points): 53 s on 16 vCPUs (Intel Xeon).", "Our DFT code, r²SCAN single point with band energies (8 atoms, 105 k-points, bands at 4 k-points): 14 s on 4 vCPUs (Intel Xeon).", "Our DFT code, r²SCAN DFPT Γ-point phonons, permittivity and Born charges with their ground state (8 atoms, 54 k-points, further k-points of its own for the field's response): 37 s on 16 vCPUs (Intel Xeon).", "pydefect, finite-size charge corrections, 25 runs: 1 to 4 s each on 4 vCPUs, summing to 51 s.", "Its runs, timed or not, include those on the perfect crystal, and any on an element, but not those behind its hull of competing phases."]}}